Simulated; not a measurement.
{"material": "AgMg(110) on ZrN(110) (rock salt structure)", "family": "metal films on conducting carbides and nitrides", "design": {"metal": "AgMg(110)", "substrate": "ZrN(110)"}, "interface": "AgMg(110) on ZrN(110) (rock salt structure)", "metal_structure": "caesium chloride", "model": "A clean film on a clean face, at 0 K. It is strained to a common cell with at least six of its atoms to a layer, and never to a smaller one or a multiple of that, even where the two lattices match, so it usually meets the face at many different sites. The work of adhesion is the work to part them, or twice the metal's surface energy if that is less. The contact angle follows from it by the Young–Dupré equation.", "method": "r²SCAN+rVV10 with PAW at 450 eV, in the DFT code. The learned potential PET-MAD searched for the face's reconstruction and the film's placing, and DFT relaxed the lowest that it found, with the ceramic's lower half held and the film's outer layers rigid. There is no dipole correction. Each material's crystal and surface energy, and an insulator's band edges, were calculated once beforehand, and aren't among this design's timed runs.", "check_against_measurements": {"summary": "The work of adhesion was compared with published wetting, mostly read at second hand (Samsonov 1980, Xiao 1996, Nicholas 1998, Frage 2002, and others). Nearly all is of liquid drops, whose works were divided by 0.78, the median ratio of the liquids' measured tensions to the calculated surface energies. Only six pairs on these crystals were scored, too few for a verdict. Changes between Ag, Cu, Co and Ni on TiN were 0.89 J/m² off, against 1.68 for predicting none. The one change of substrate was 2.7 J/m² off, against a single doubtful angle for Co on ZrN, so the least change is supported only for a change of metal. On TiN and TiC, Ag, Cu, Co and Sn came out 0.5 to 1.2 J/m² too high. Pairs that reacted in the laboratory or were disputed were left out, though some are allowed here, such as Co on TiC. The angle was not scored, and the height is unchecked. Those six are all on the rock salt structure. Two that were found later, Cu on Mo₂C and Ag on Ti₂SnC, were missed by 0.1 and 0.2 J/m². The second was calculated to wet fully, so its value is just twice silver's surface energy. The other structures are unchecked, as are films of Sb, Bi and compounds.", "properties": {"work of adhesion": {"bar": "missed, with an error in a change of 1.30 J/m² where at most 0.45 was allowed, on 4 independent changes where 8 were needed", "least_change_taken_as_resolved": "1.5 J/m²"}}}, "warnings": ["The film is perfectly ordered, and none of its elements is let gather at a face. Its contact angle is only formal."], "caution": "Some of these results are doubtful; see the notes after them.", "work_of_adhesion_J_per_m2": 2.18, "work_to_part_J_per_m2": 2.47, "work_to_part_before_sides_relax_J_per_m2": 2.81, "work_to_part_by_PET_MAD_J_per_m2": 2.19, "given_back_as_sides_relax_J_per_m2": {"film": 0.28, "ceramic": 0.06}, "contact_angle_degrees": 0, "metal_surface_energy_J_per_m2": 1.09, "ceramic_surface_energy_mean_of_both_faces_J_per_m2": 3.06, "first_layer_above_highest_ceramic_atom_angstrom": 2.39, "first_layer_to_nearest_ceramic_atom": {"Ag–Zr": {"least_angstrom": 3.01, "mean_angstrom": 3.11, "film_atoms": 3, "film_atoms_near_the_least": 3, "near_means_within_angstrom": 0.35}, "Ag–N": {"least_angstrom": 2.56, "mean_angstrom": 3.36, "film_atoms": 3, "film_atoms_near_the_least": 1, "near_means_within_angstrom": 0.35}, "Mg–Zr": {"least_angstrom": 3.03, "mean_angstrom": 3.08, "film_atoms": 3, "film_atoms_near_the_least": 3, "near_means_within_angstrom": 0.35}, "Mg–N": {"least_angstrom": 2.1, "mean_angstrom": 2.73, "film_atoms": 3, "film_atoms_near_the_least": 2, "near_means_within_angstrom": 0.35}}, "in_the_top_angstrom_of_a_cell_of_the_bare_face": "1 N and 1 Zr", "area_angstrom2": 44.4, "film_principal_strains": [-0.0155, -0.0155], "angle_as_laid_between_film_shortest_in_plane_bond_and_face_shortest_repeat_degrees": 15.8, "k_mesh": [5, 3, 1], "crystals": ["AgMg is indexed in Pm-3m, with a = 3.288 Å, as DFT relaxed it. It started from the Crystallography Open Database's entry 1509456, which PET-MAD relaxed first."], "structure_relaxed_by_PET_MAD": {"cell_angstrom": [[3.237, 4.577, 0.0], [-6.473, 4.577, 0.0], [0.0, 0.0, 28.539]], "elements": ["Zr", "Zr", "Zr", "N", "N", "N", "Zr", "Zr", "Zr", "N", "N", "N", "Zr", "Zr", "Zr", "N", "N", "N", "Zr", "Zr", "Zr", "N", "N", "N", "Zr", "Zr", "Zr", "N", "N", "N", "Zr", "Zr", "Zr", "N", "N", "N", "Mg", "Mg", "Mg", "Ag", "Ag", "Ag", "Mg", "Mg", "Mg", "Ag", "Ag", "Ag", "Mg", "Mg", "Mg", "Ag", "Ag", "Ag", "Mg", "Mg", "Mg", "Ag", "Ag", "Ag"], "positions_angstrom": [[-1.617, 6.868, 5.529], [1.619, 2.29, 5.529], [-1.617, 2.29, 5.529], [-1.617, 4.578, 5.5], [-4.854, 4.578, 5.5], [1.619, 4.578, 5.5], [-3.235, 4.578, 6.931], [-6.472, 4.578, 6.931], [0.001, 4.578, 6.931], [-3.236, 6.867, 6.994], [0.001, 2.29, 6.994], [-3.236, 2.29, 6.994], [-1.618, 6.866, 8.634], [1.618, 2.289, 8.634], [-1.618, 2.289, 8.634], [-1.618, 4.577, 8.634], [-4.855, 4.577, 8.634], [1.618, 4.577, 8.634], [-3.241, 4.578, 10.287], [-0.002, 0.0, 10.288], [-0.003, 4.578, 10.275], [-3.237, 6.866, 10.253], [-0.005, 2.287, 10.262], [-3.233, 2.29, 10.263], [-1.611, 6.874, 11.947], [-4.873, 6.858, 11.946], [-1.625, 2.289, 11.976], [-1.635, 4.579, 11.936], [-4.858, 4.575, 11.949], [1.629, 4.572, 11.934], [-3.245, 4.655, 13.49], [-0.003, -0.077, 13.491], [-0.004, 4.576, 13.41], [-3.238, 6.864, 13.387], [0.007, 2.301, 13.424], [-3.247, 2.271, 13.424], [3.386, 6.96, 15.519], [-0.144, 6.766, 15.515], [-1.626, 9.144, 16.238], [1.643, 4.708, 16.031], [1.591, 9.019, 16.03], [-0.003, 11.433, 15.954], [2.769, 3.819, 18.41], [1.606, 6.846, 18.224], [0.439, 9.856, 18.414], [3.227, 9.132, 18.398], [-1.071, 7.426, 18.294], [4.273, 6.248, 18.315], [3.763, 7.603, 20.715], [-0.553, 6.077, 20.715], [-1.632, 9.128, 20.715], [2.144, 5.314, 20.715], [1.066, 8.365, 20.715], [-0.013, 11.417, 20.715], [2.684, 3.788, 23.039], [1.605, 6.84, 23.039], [0.526, 9.891, 23.039], [3.223, 9.128, 23.039], [-1.092, 7.603, 23.039], [4.302, 6.077, 23.039]]}, "structure_relaxed_by_DFT": {"cell_angstrom": [[3.237, 4.577, 0.0], [-6.473, 4.577, 0.0], [0.0, 0.0, 28.539]], "elements": ["Zr", "Zr", "Zr", "N", "N", "N", "Zr", "Zr", "Zr", "N", "N", "N", "Zr", "Zr", "Zr", "N", "N", "N", "Zr", "Zr", "Zr", "N", "N", "N", "Zr", "Zr", "Zr", "N", "N", "N", "Zr", "Zr", "Zr", "N", "N", "N", "Mg", "Mg", "Mg", "Ag", "Ag", "Ag", "Mg", "Mg", "Mg", "Ag", "Ag", "Ag", "Mg", "Mg", "Mg", "Ag", "Ag", "Ag", "Mg", "Mg", "Mg", "Ag", "Ag", "Ag"], "positions_angstrom": [[-1.617, 6.868, 5.529], [1.619, 2.29, 5.529], [-1.617, 2.29, 5.529], [-1.617, 4.578, 5.5], [-4.854, 4.578, 5.5], [1.619, 4.578, 5.5], [-3.235, 4.578, 6.931], [-6.472, 4.578, 6.931], [0.001, 4.578, 6.931], [-3.236, 6.867, 6.994], [0.001, 2.29, 6.994], [-3.236, 2.29, 6.994], [-1.618, 6.866, 8.634], [1.618, 2.289, 8.634], [-1.618, 2.289, 8.634], [-1.618, 4.577, 8.634], [-4.855, 4.577, 8.634], [1.618, 4.577, 8.634], [-3.234, 4.58, 10.298], [-0.004, -0.005, 10.298], [-0.001, 4.576, 10.292], [-3.237, 6.865, 10.248], [-0.005, 2.285, 10.256], [-3.232, 2.291, 10.256], [-1.609, 6.875, 11.927], [-4.867, 6.854, 11.926], [-1.619, 2.287, 11.957], [-1.634, 4.577, 11.908], [-4.856, 4.576, 11.921], [1.632, 4.575, 11.908], [-3.235, 4.65, 13.467], [-0.004, -0.076, 13.467], [-0.001, 4.575, 13.401], [-3.238, 6.864, 13.362], [0.003, 2.302, 13.391], [-3.241, 2.274, 13.39], [3.361, 6.961, 15.491], [-0.12, 6.768, 15.488], [-1.627, 9.144, 16.218], [1.661, 4.703, 16.026], [1.579, 9.025, 16.025], [-0.005, 11.433, 15.924], [2.813, 3.858, 18.389], [1.608, 6.849, 18.19], [0.401, 9.826, 18.391], [3.23, 9.134, 18.381], [-1.076, 7.359, 18.241], [4.287, 6.323, 18.255], [3.762, 7.605, 20.686], [-0.554, 6.08, 20.686], [-1.632, 9.131, 20.686], [2.143, 5.317, 20.687], [1.065, 8.368, 20.687], [-0.014, 11.42, 20.687], [2.683, 3.791, 23.011], [1.604, 6.842, 23.011], [0.525, 9.894, 23.011], [3.222, 9.131, 23.011], [-1.093, 7.605, 23.011], [4.301, 6.08, 23.011]]}, "work_of_adhesion_is_capped": "The calculated work to part is larger than the metal's own work of cohesion, so the work of adhesion is the latter. The work to part is the interface's, and a margin of under about 0.1 J/m² doesn't settle which would break first.", "notes_on_the_results": {"warnings": ["The first layer's atoms have moved sideways against one another by 0.7 Å in rms, so that layer has turned or rearranged under the rest of the film, and the results are for that structure. In PET-MAD this placing takes 2.19 J/m² to part, against a median of 2.19 for all 16."]}, "run_times": ["search of a film's placings with PET-MAD (60 atoms): 50 s on 16 vCPUs (AMD EPYC).", "r²SCAN+rVV10 relaxation of a slab, 5 runs (24 to 60 atoms): 33 to 340 s each on 16 vCPUs (AMD EPYC, Intel Xeon)."]}